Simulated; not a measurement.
{"formula": "C24H27NO6", "space_group": "P1", "property": "relaxed structure and formation energy", "method": {"name": "r²SCAN+rVV10", "program": "dft", "known_error": "On molecular and organic crystals with hydrogen in our tests, none with a Hubbard U, it put 14 formation energies 0.1 eV per atom below their measured enthalpies, and made volumes 5% too small, on average. Its competing phases and elements may have used any of our builds. Put on one zero, their energies agreed within 0.13 meV per atom in nine of ten, but about one magnetic run in fifty ended in another state."}, "notes": ["The hull is built from a list of measured and predicted phases of these elements, in the same method. Most of those were relaxed by a learned potential and then loosely by DFT, which in a few left the potential's cell as it was.", "The formation energy leaves out zero-point energy, which matters with so much hydrogen, and in our tests those of compounds rich in N–H bonds lay 0.06 to 0.19 eV per atom below their measured enthalpies.", "The cohesive energy is relative to free atoms, and not to free molecules.", "An organic compound can lie far above the hull and still keep, since its bonds change only over high barriers.", "The groups are judged by their atoms' distances, and leave out bonds to metals.", "A label such as C1 counts that element's sites, in the structure's order.", "The formation energy is relative to graphite, H₂ molecules, O₂ molecules and N₂ molecules.", "Our list of phases has no other structure of this formula, so none was compared.", "In a crystal of molecules, the gap in r²SCAN+rVV10 was typically 35 to 45% narrower than by G₀W₀ in our tests."], "values": {"formation_energy_eV_per_atom": -0.265, "energy_above_hull_meV_per_atom": 159, "cohesive_energy_eV_per_atom": 4.92, "band_gap_eV": 2.93, "gap_is_direct": true, "least_direct_gap_eV": 2.93, "density_g_per_cm3": 1.38, "volume_Å3_per_atom": 8.81, "magnetic_order": "none", "covalent_groups_of_non_metals_per_formula_unit": {"C24H25NO5": 1, "H2O": 1}, "dimensions_of_bonding": 0, "is_polar": true, "nearest_neighbours_Å": {"H–O": 0.97, "H–N": 1.02, "C–H": 1.08, "C–O": 1.21, "C–C": 1.37}, "neighbours": {"C1, C4, C6, C14, C15, C16, C18, C21, C22 and C24": "1 H at 1.08 to 1.09 Å and 2 C at 1.37 to 1.42 Å (C–C–C 120 to 122°)", "C2, C12, C19 and C23": "3 C at 1.38 to 1.52 Å", "C3": "1 O at 1.25 Å, 1 N at 1.33 Å (O–C–N 122°) and 1 C at 1.52 Å", "C5": "2 O at 1.21 and 1.33 Å (125° apart) and 1 C at 1.52 Å", "C7": "1 H at 1.09 Å, 1 N at 1.44 Å and 2 C at 1.52 and 1.54 Å", "C8": "3 H at 1.09 Å and 1 C at 1.53 Å", "C9": "1 H at 1.09 Å and 3 C (2 at 1.52 and 1 at 1.53 Å)", "C10 and C17": "1 O at 1.36 Å and 2 C at 1.38 to 1.42 Å", "C11": "2 H at 1.09 Å (108° apart) and 2 C at 1.51 and 1.54 Å (C–C–C 110°)", "C13 and C20": "3 H at 1.08 to 1.09 Å and 1 O at 1.43 to 1.44 Å", "H1": "1 O at 1.00 Å, facing 1 O at 1.64 Å (O–H···O 176°)", "H2, H3, H4, H5, H6, H7, H8, H10, H11, H12, H13, H14, H16, H17, H18, H20, H21, H22, H23, H24, H25, H26 and H27": "1 C at 1.08 to 1.09 Å", "H9": "1 N at 1.02 Å, facing 1 O at 1.91 Å (N–H···O 162°)", "H15 and H19": "1 O at 0.97 Å, facing 1 O at 1.86 to 1.90 Å (O–H···O 163 to 173°)", "O1 and O5": "1 C at 1.21 to 1.25 Å", "O2": "1 H at 1.00 Å and 1 C at 1.36 Å", "O3 and O6": "2 C at 1.33 to 1.44 Å (115 to 116° apart)", "O4": "2 H at 0.97 Å (107° apart)", "N": "1 H at 1.02 Å and 2 C at 1.33 and 1.44 Å (C–N–C 121°)"}, "lowest_mixture_of_other_formulas": [{"formula": "C", "share_of_atoms": 0.362}, {"formula": "CH4", "space_group": "I-43m", "share_of_atoms": 0.259, "formation_energy_eV_per_atom": -0.258, "structure_is_from": "the Materials Project"}, {"formula": "H2O", "space_group": "R-3", "share_of_atoms": 0.259, "formation_energy_eV_per_atom": -1.067, "structure_is_from": "the Materials Project"}, {"formula": "NH3·H2O", "space_group": "Pbca", "share_of_atoms": 0.121, "formation_energy_eV_per_atom": -0.675}], "energy_above_that_mixture_meV_per_atom": 159}, "structure": {"cell": {"a": 4.859, "b": 10.035, "c": 10.587, "alpha": 92.76, "beta": 94.17, "gamma": 96.38}, "sites": [["C", "1a", 0, 0, 0], ["C", "1a", -0.0019, 0.4306, 0.3898], ["C", "1a", 0.0057, 0.2125, 0.479], ["C", "1a", 0.0122, 0.9363, 0.1133], ["C", "1a", 0.015, 0.914, 0.5452], ["C", "1a", 0.0358, 0.4021, 0.2637], ["C", "1a", 0.0457, 0.9803, 0.4201], ["C", "1a", 0.1352, 0.4123, 0.6272], ["C", "1a", 0.1446, 0.356, 0.4913], ["C", "1a", 0.209, 0.1013, 0.9779], ["C", "1a", 0.2235, 0.9061, 0.3321], ["C", "1a", 0.2301, 0.9703, 0.2065], ["C", "1a", 0.3164, 0.7533, 0.907], ["C", "1a", 0.428, 0.1371, 0.0699], ["C", "1a", 0.4368, 0.0722, 0.1827], ["C", "1a", 0.5588, 0.6194, 0.101], ["C", "1a", 0.5969, 0.5887, 0.9758], ["C", "1a", 0.6712, 0.5857, 0.3273], ["C", "1a", 0.705, 0.5573, 0.1979], ["C", "1a", 0.7171, 0.7723, 0.6579], ["C", "1a", 0.7784, 0.4935, 0.9433], ["C", "1a", 0.8132, 0.5237, 0.4204], ["C", "1a", 0.8924, 0.4633, 0.166], ["C", "1a", 0.9243, 0.4338, 0.0358], ["H", "1a", 0.021, 0.1479, 0.8215], ["H", "1a", 0.0667, 0.363, 0.0098], ["H", "1a", 0.1306, 0.8013, 0.3192], ["H", "1a", 0.1781, 0.3308, 0.2379], ["H", "1a", 0.1316, 0.7166, 0.9534], ["H", "1a", 0.2178, 0.5183, 0.6375], ["H", "1a", 0.2587, 0.3582, 0.6934], ["H", "1a", 0.257, 0.7964, 0.8181], ["H", "1a", 0.3716, 0.143, 0.4423], ["H", "1a", 0.3613, 0.3552, 0.4697], ["H", "1a", 0.4308, 0.9069, 0.3797], ["H", "1a", 0.4165, 0.6897, 0.1277], ["H", "1a", 0.4415, 0.8304, 0.9697], ["H", "1a", 0.5141, 0.7152, 0.6392], ["H", "1a", 0.5287, 0.1354, 0.7843], ["H", "1a", 0.589, 0.2162, 0.0523], ["H", "1a", 0.5295, 0.657, 0.3528], ["H", "1a", 0.6084, 0.103, 0.2534], ["H", "1a", 0.6857, 0.1344, 0.6607], ["H", "1a", 0.7122, 0.8498, 0.7329], ["H", "1a", 0.7807, 0.5465, 0.5188], ["H", "1a", 0.8019, 0.4712, 0.8438], ["H", "1a", 0.8297, 0.9726, 0.9283], ["H", "1a", 0.8386, 0.979, 0.3727], ["H", "1a", 0.8483, 0.8576, 0.1296], ["H", "1a", 0.8742, 0.7067, 0.6836], ["H", "1a", 0.9223, 0.4018, 0.655], ["O", "1a", 0.1849, 0.9306, 0.6354], ["O", "1a", 0.2074, 0.167, 0.8686], ["O", "1a", 0.4736, 0.6458, 0.8763], ["O", "1a", 0.7059, 0.1218, 0.7511], ["O", "1a", 0.7566, 0.184, 0.498], ["O", "1a", 0.7748, 0.8349, 0.5417], ["N", "1a", 0.1628, 0.1187, 0.443]], "relaxed_in": "r²SCAN+rVV10", "before_relaxation": {"source": "a measured one from the Crystallography Open Database", "space_group": "P1", "cell": {"a": 4.953, "b": 10.203, "c": 10.701, "alpha": 92.35, "beta": 94.61, "gamma": 96.78}, "sites": [["C", "1a", 0, 0, 0], ["C", "1a", 0.0008, 0.4265, 0.3821], ["C", "1a", 0.0095, 0.2104, 0.472], ["C", "1a", 0.0132, 0.938, 0.1111], ["C", "1a", 0.0232, 0.9144, 0.5404], ["C", "1a", 0.0315, 0.4007, 0.2576], ["C", "1a", 0.0529, 0.9804, 0.417], ["C", "1a", 0.1442, 0.4075, 0.6172], ["C", "1a", 0.1455, 0.3522, 0.4829], ["C", "1a", 0.2031, 0.1004, 0.977], ["C", "1a", 0.2242, 0.9099, 0.3297], ["C", "1a", 0.2292, 0.9722, 0.2042], ["C", "1a", 0.3245, 0.7514, 0.905], ["C", "1a", 0.418, 0.1364, 0.0676], ["C", "1a", 0.4295, 0.0728, 0.1784], ["C", "1a", 0.5677, 0.6176, 0.0969], ["C", "1a", 0.6006, 0.5893, 0.9737], ["C", "1a", 0.6822, 0.5808, 0.3211], ["C", "1a", 0.7116, 0.5544, 0.1936], ["C", "1a", 0.7319, 0.7705, 0.6508], ["C", "1a", 0.7774, 0.4946, 0.9408], ["C", "1a", 0.821, 0.5188, 0.413], ["C", "1a", 0.8911, 0.4618, 0.1604], ["C", "1a", 0.9181, 0.4344, 0.0319], ["H", "1a", 0.0354, 0.1572, 0.8245], ["H", "1a", 0.0369, 0.3728, 0.0086], ["H", "1a", 0.1477, 0.8158, 0.317], ["H", "1a", 0.1521, 0.3392, 0.236], ["H", "1a", 0.1664, 0.7212, 0.9525], ["H", "1a", 0.2244, 0.5092, 0.6285], ["H", "1a", 0.2524, 0.3642, 0.6755], ["H", "1a", 0.2804, 0.7842, 0.8145], ["H", "1a", 0.3394, 0.1352, 0.4365], ["H", "1a", 0.3397, 0.3522, 0.4636], ["H", "1a", 0.413, 0.9139, 0.3691], ["H", "1a", 0.4484, 0.6798, 0.1184], ["H", "1a", 0.4514, 0.8232, 0.9615], ["H", "1a", 0.5444, 0.7182, 0.6295], ["H", "1a", 0.5554, 0.1322, 0.7805], ["H", "1a", 0.5575, 0.205, 0.0531], ["H", "1a", 0.564, 0.6428, 0.3443], ["H", "1a", 0.5788, 0.0983, 0.2393], ["H", "1a", 0.6744, 0.1452, 0.6715], ["H", "1a", 0.7524, 0.8362, 0.7195], ["H", "1a", 0.7961, 0.538, 0.4986], ["H", "1a", 0.7967, 0.4736, 0.855], ["H", "1a", 0.8519, 0.9744, 0.9385], ["H", "1a", 0.8661, 0.9785, 0.3734], ["H", "1a", 0.8724, 0.8701, 0.1255], ["H", "1a", 0.8744, 0.7112, 0.6765], ["H", "1a", 0.9474, 0.3942, 0.6415], ["O", "1a", 0.1875, 0.9301, 0.6292], ["O", "1a", 0.2, 0.1655, 0.8679], ["O", "1a", 0.481, 0.6467, 0.8744], ["O", "1a", 0.6995, 0.1357, 0.7488], ["O", "1a", 0.764, 0.1818, 0.4885], ["O", "1a", 0.7885, 0.8341, 0.5361], ["N", "1a", 0.1655, 0.1177, 0.4401]]}}, "measured": ["Measured at 120 K: a = 4.953 Å, b = 10.203 Å, c = 10.701 Å, α = 92.35°, β = 94.61° and γ = 96.78° (Photochemical & photobiological sciences : Official journal of the European Photochemistry Association and the European Society for Photobiology, 2014; COD 1513752). The relaxed volume is 4.4% smaller. In the measured cell, the relaxed fractional coordinates put every atom but H within 0.16 Å of its measured place, and every H within 0.27 Å. A measured place of H is often rough, above all where it was found with X-rays, which hardly see H and put it too near the atom that it is bonded to."], "notes_on_the_results": {"notes": ["DFT reaches this structure both by itself and after a learned potential has taken the relaxation's first steps. No distortion of lower symmetry was looked for, except any that an order of spins or orbitals brings, so the crystal may be unstable against one.", "The strongest bonds, judged by their lengths, form separate C₂₄H₂₅O₅N and H₂O groups, and the shortest contact between those is H–O at 1.64 Å. Between atoms other than H it is O–O at 2.64 Å.", "No moments survive from a start with parallel spins.", "The band gap is direct, at the zone-boundary point k = (0.5, 0, 0). The conduction bands are as low at the zone-boundary point k = (−0.5, 0.5, 0.5), to within 0.01 eV. Here k is in the reciprocal axes of the conventional cell."]}, "run_times": {"relaxation_and_ground_state": ["The learned potential PET-MAD, first guess at the structure, which DFT may not use (58 atoms): 63 s on 4 vCPUs (AMD EPYC).", "r²SCAN+rVV10 single point, 2 runs (58 atoms, 20 k-points, spin-polarised): 50 to 55 s each on 16 vCPUs (Intel Xeon).", "r²SCAN+rVV10 relaxation, 4 runs (58 atoms): from 12 s (20 k-points, 2 steps) to 55 s (20 k-points, 13 steps) on 16 vCPUs, summing to 1.9 min.", "r²SCAN+rVV10 single point with band energies, 3 runs (58 atoms, 20 k-points): from 18 s (bands at 45 k-points) to 91 s (bands at 93 k-points) on 16 vCPUs, summing to 2.6 min.", "Together these used 1.8 vCPU-hours."]}}